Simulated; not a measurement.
{"formula": "LaY2ScO", "space_group": "P4/mmm", "property": "optical response and colour of a metal", "method": {"name": "r²SCAN", "program": "dft", "known_error": "In our tests on 21 metals, its reflectance near 633 nm missed the measured one by 4 percentage points in the median, but by 19 to 28 in copper, TiN and AuAl₂, and in an earlier test by 38 in VN."}, "notes": ["The spectrum is that of independent particles, without local fields or spin–orbit coupling. The free electrons' damping isn't calculated, but taken as 0.1 eV. The transitions between bands are smeared by 0.1 eV, and their lifetimes, which would smooth peaks and dips, are left out.", "A reflectance is a flat surface's at normal incidence, and the colour is that of its mirror reflection in daylight. They and ε are means over polarisations. The film is free-standing and has that mean ε, and the sunlight is AM1.5G. The sphere is far smaller than the wavelength, and a value for a range is a mean over photon energy.", "The lowest plasmon is taken as the first energy at which ε₁ rises through zero with an ε₂ under 2, or under 5 if that zero is sharp. The strongest peak of energy loss can lie far higher. Over 8 eV ε₁ often grazes zero, so the plasmon can be many eV wide, and another zero could have counted. Its energy hasn't been tested against measurement.", "The remaining notes are on the crystal's structure and ground state.", "r²SCAN can give a metal moments that are too large, or that the real one lacks, and can choose the wrong order."], "caution": "Some of these results are doubtful; see the notes after them.", "values": {"unscreened_plasma_energy_of_free_electrons_eV": 2.5, "polarisation_of_plasmon_and_onset": "across c", "lowest_plasmon_eV": 8.18, "interband_onset_eV": null, "reflectance_percent": {"450 nm": 54, "550 nm": 55, "633 nm": 57, "650 nm": 58}, "permittivity_at_633_nm": {"ε1": -5.2, "ε2": 16}, "interband_ε2": {"0.5 eV": 65, "0.75 eV": 42, "1 eV": 28, "1.25 eV": 27, "1.5 eV": 23, "2 eV": 15, "3 eV": 8.4, "5 eV": 4.1}, "plasmonic_quality_−ε1/ε2_at_633_nm": 0.33, "colour_CIELAB": {"L*": 79, "a*": 0, "b*": 1, "C*": 1}, "sunlight_absorbed_by_an_opaque_piece_percent": 41, "daylight_through_a_10_nm_film_percent": 30, "width_of_hyperbolic_range_eV": null, "absorption_of_a_small_sphere_in_water_um2_per_um3": {"400 to 700 nm": 23, "700 to 1350 nm": 5.9}, "mean_interband_ε2_from_800_to_2500_nm": 34}, "structure": {"cell": {"a": 4.801, "c": 5.322}, "sites": [["La", "1a", 0, 0, 0], ["Y", "2e", 0, 0.5, 0.5], ["Sc", "1c", 0.5, 0.5, 0], ["O", "1b", 0, 0, 0.5]], "relaxed_in": "r²SCAN", "starting_structure": "a calculated one from the Alexandria database"}, "ground_state": {"method": "r²SCAN", "program": "dft", "energy_above_hull_meV_per_atom": 82, "magnetic_order": "antiferromagnetic"}, "notes_on_the_results": {"notes": ["The free electrons' plasma energy is 2.50 eV (2.7 across c and 2.1 along c). The plasmon is given for light polarised across c, where the crystal conducts best. That polarisation's ε₁ first rises through zero at 1.12 eV, but with an ε₂ of 27 that is too damped to count as a plasmon. The lowest zero that is sharp, or has little loss, is the plasmon at 8.18 eV. By axis, the lowest plasmons are: none under 8 eV (a zero at 1.12 eV is too damped) across c and 4.17 eV (a zero at 0.21 eV is too damped) along c.", "For light polarised across c, the ε₂ of the transitions between bands is already over 1 at 0.3 eV, the lowest energy that is looked at, so no onset is given. A clear window, in which it stays under 1 just above the plasmon, is looked for only where the plasmon lies under 5 eV.", "Between 0.5 and 5 eV, a small sphere of it in water absorbs with its most prominent peak at 3.68 eV, where its cross-section for each volume is 84 μm² per μm³ and ε is −2.4 + 2.9i for the polarisation that absorbs most. The sphere's plasmon needs ε₁ near −3.5 and a small ε₂.", "From 4.18 eV to 5.56 eV, ε₁ is negative for one polarisation and positive for another, and that is the widest of several such stretches. But to count as hyperbolic it has to be larger in size than ε₂ in both, and no such range is 0.05 eV wide. Within that stretch it comes nearest at 4.88 eV, where ε is −1.3 + 4.2i across c and 1.3 + 3.5i along c.", "These are the figures of the magnetic order that is given, and can change much with that order. The plasma energy and colour can be far off if the moments are false. Its magnetic order, with its orbitals, has less symmetry than the structure, and so adds to any difference between polarisations. Domains, or warmth, would average that part out. r²SCAN misplaces the f levels of La, so the transitions from or to them are unreliable.", "The order of its spins splits polarisations that the structure makes alike, so its contrast between polarisations and any hyperbolic range may owe something to that order, and aren't given as values.", "The remaining notes are on the crystal's structure and ground state.", "In its magnetic order, a distortion strains the crystal by up to 1.1%, which is averaged out in the structure that is given."]}, "run_times": {"this_property": ["r²SCAN single point with independent-particle optics (10 atoms, 384 k-points, 192-point k-mesh for the optics, 174 bands, k·p interpolation between the k-points, spin-polarised): 2.8 min on 16 vCPUs (Intel Xeon)."]}}